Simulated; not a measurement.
{"formula": "MgGeF6", "space_group": "Fm-3m", "property": "orbital make-up of the electronic states", "method": {"name": "r²SCAN, with Löwdin's projections of the states", "program": "our DFT code", "known_error": "In our tests on 61 crystals, our DFT code and VASP agreed within 0.05 eV on a centre and 1 point on a share nine times in ten, but another choice of orbitals often changes a share by 10 to 60% of itself, and typically moves a centre by 0.1 eV, or by 0.3 for an early metal's d and 0.7 for a metal's p."}, "notes": ["Our DFT code projects the states on free atoms' orbitals, made orthogonal by Löwdin's method, and our own script averages over energy, so counts and shares are approximate.", "A shell's centre is the mean energy of the middle 80% of its filled states, over all its element's atoms, and its marks are the means around their 10% and 90% points. Its count includes its share of the bonds, so a formally empty shell has one too.", "What a shell has below the lowest energy that is counted, as in the 2s bands of N, O and F, is left out, so its count can be short.", "Energies are from the valence-band top, and states are counted down to −12 eV, or −17 for Ge 4s. A shell may have gaps between its marks, so its centre is a mean and needn't be a level. Weight in a distant band can pull a mark far out, and the centre too.", "The shares of the highest filled and the lowest empty state are means over any states that are degenerate with them. Those within 0.3 eV can differ, since a flatter band nearby can outweigh that state.", "The remaining notes are on the crystal's structure and ground state.", "The gap of a halide in r²SCAN is typically 25 to 35% too narrow, by our tests."], "caution": "Some of these results are doubtful; see the notes after them.", "structure": {"cell": {"a": 7.533}, "sites": [["Mg", "4a", 0, 0, 0], ["Ge", "4b", 0.5, 0.5, 0.5], ["F", "24e", 0.262, 0, 0]], "relaxed_in": "r²SCAN", "starting_structure": "a calculated one from the Open Quantum Materials Database"}, "values": {"filled_shells": {"Ge 4s": {"electrons_per_atom": 0.5, "centre_eV": -6.91, "lower_mark_eV": -7.2, "upper_mark_eV": -6.8}, "Ge 4p": {"electrons_per_atom": 0.7, "centre_eV": -3.97, "lower_mark_eV": -4.6, "upper_mark_eV": -1.9}, "F 2p": {"electrons_per_atom": 5.7, "centre_eV": -1.72, "lower_mark_eV": -4.5, "upper_mark_eV": -0.4}}, "shares_within_0.3_eV_of_the_valence_band_top_percent": {"F 2p": 100}, "shares_within_0.3_eV_of_the_conduction_band_bottom_percent": {"Ge 4s": 41, "F 2p": 12, "the rest": 46}, "shares_of_the_highest_filled_state_percent": {"F 2p": 100}, "shares_of_the_lowest_empty_state_percent": {"Ge 4s": 40, "F 2p": 11, "the rest": 50}}, "ground_state": {"method": "r²SCAN", "program": "our DFT code", "energy_above_hull_meV_per_atom": 14, "magnetic_order": "none"}, "notes_on_the_results": {"notes": ["The rest of the states lies in shells that aren't named, such as most elements' outer s, or in no orbital, as between the atoms. At the conduction-band bottom it is so large that the named shells are a poor description. Most metals' empty p shells aren't projected on, so their neighbours' counts and shares take in part of that weight.", "The remaining notes are on the crystal's structure and ground state.", "The crystal lies 14 meV per atom above another structure of this formula, one built by analogy with a form of MgSnF₆, in space group R-3."]}, "run_times": {"this_property": ["Our DFT code, r²SCAN single point with density of states (8 atoms, 6×6×6 k-mesh, 13×13×13 k-mesh for the density of states): 8 s on 4 vCPUs (AMD EPYC)."]}}